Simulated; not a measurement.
{"formula": "FeAsSe", "space_group": "P2_1", "property": "spontaneous polarisation and its reversal", "method": {"name": "r²SCAN, with a search for a non-polar structure from which the Berry phase could be followed, at 0 K", "program": "The DFT code, with our own scripts for that search", "known_error": "In our tests on eight crystals a second program repeated the reference's energy within about 4 meV per atom, but those references all had sound paths to their crystals, and lay less than 200 meV per atom above them."}, "notes": ["The reference was relaxed with its symmetry held, and is given with its own axes, origin and order of sites.", "The search went on to far references, which take a large shear, or a shift of over 1.2 Å for some atom or 0.56 Å as a root mean square.", "Of six far references that were found, DFT was given only the two that a learned potential, PET-OMat, chose after relaxing each itself. No value here is the potential's.", "References were sought only in the crystal's primitive cell. An antipolar order that needs a larger cell wasn't tried, and could lie far lower, even below the crystal."], "caution": "Some of these results are doubtful; see the notes after them.", "structure": {"cell": {"a": 5.914, "b": 5.842, "c": 5.967, "beta": 113.57}, "sites": [["Fe", "2a", 0.2234, 0, 0.4619], ["Fe", "2a", 0.2267, 0.4971, 0.9604], ["As", "2a", 0.1516, 0.1418, 0.0797], ["As", "2a", 0.3518, 0.6364, 0.3767], ["Se", "2a", 0.157, 0.3691, 0.5752], ["Se", "2a", 0.3497, 0.874, 0.8803]], "relaxed_in": "r²SCAN", "starting_structure": "a calculated one from the Open Quantum Materials Database"}, "values": {"spontaneous_polarisation_μC_per_cm2": null, "switching_barrier_upper_bound_meV_per_atom": null, "polar_well_depth_upper_bound_meV_per_atom": null, "ideal_switching_field_upper_bound_MV_per_cm": null, "reference_energy_above_the_crystal_meV_per_atom": 343, "reference_structure": {"space_group": "P-1", "cell": {"a": 5.998, "b": 6.023, "c": 6.578, "alpha": 115.45, "beta": 94.5, "gamma": 93.96}, "sites": [["Fe", "2i", 0.1535, 0.2462, 0.3196], ["Fe", "2i", 0.3464, 0.2673, 0.7043], ["As", "1a", 0, 0, 0], ["As", "1b", 0, 0, 0.5], ["As", "2i", 0.4881, 0.0919, 0.3432], ["Se", "2i", 0.2207, 0.6016, 0.6638], ["Se", "2i", 0.2884, 0.4816, 0.1174]]}}, "ground_state": {"method": "r²SCAN", "program": "dft", "energy_above_hull_meV_per_atom": 62, "magnetic_order": "none"}, "notes_on_the_results": {"notes": ["No polarisation or barrier is given. The reference is a non-polar structure halfway to the reversed crystal, but it has no gap, or one under 0.15 eV, in r²SCAN (whose gaps are usually too narrow). Each atom is taken straight to a nearby place of its kind in the reversed copy, so routes on which a group turns far, and most on which layers slide, aren't tried.", "Another reference, in space group P-1, lies 374 meV per atom above the crystal. It gives no polarisation, since it has no gap, or one under 0.15 eV, in r²SCAN (whose gaps are usually too narrow).", "The reference lies so high that it says little of how firmly the crystal is polar, and no depth is given for the polar well.", "A far one, in space group P-1, lies 404 meV per atom above the crystal. It gives no polarisation, since it has no gap, or one under 0.15 eV, in r²SCAN (whose gaps are usually too narrow).", "A far one, in space group P2_1/m, lies 502 meV per atom above the crystal. It gives no polarisation, since it has no gap, or one under 0.15 eV, in r²SCAN (whose gaps are usually too narrow).", "The remaining notes are on the crystal's structure and ground state.", "At its size, the gap in r²SCAN is typically 20 to 40% too narrow, by our tests, and can be under half the real one."]}, "run_times": {"this_property": ["r²SCAN relaxation, 10 runs (12 atoms): from 26 s (160 k-points, 5 steps) to 86 s (120 k-points, 17 steps) on 16 vCPUs (Intel Xeon), summing to 9.2 min.", "r²SCAN single point, 5 runs (12 atoms): from 13 s (392 k-points) to 39 s (480 k-points) on 16 vCPUs, summing to 2.5 min.", "The learned potential PET-OMat, screening of polarisation-switching paths (12 atoms, 6 paths): 37 s on 4 vCPUs (AMD EPYC).", "Together these used 3.1 vCPU-hours."]}}